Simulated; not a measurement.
{"material": "YTe on ZnSe(110)", "family": "metallic compounds on III–V and II–VI semiconductors", "design": {"semiconductor": "ZnSe", "face": "(110)", "contact": "YTe"}, "name": "YTe on ZnSe(110)", "semiconductor": "ZnSe", "semiconductor_face": "(110)", "contact": "YTe", "contact_structure": "relaxed from COD 9008769", "contact_space_group": "Fm-3m", "spin": "none, so any magnetic order is left out", "terminating_element": null, "segregated_element": null, "method": "Periodic cells of alternating semiconductor and contact, each with two interfaces and its own orientation of the contact, which takes the strain. The learned potential PET-MAD chose each cell's endings and arrangement. Our DFT code then relaxed all but the semiconductor's middle in r²SCAN (PAW, 480 eV). A barrier joins r²SCAN's Fermi level to the bulk's HSE06 band edges through the electrostatic potential in that middle, with spin–orbit coupling in the valence edge. It and the interface energy are means of the cell's two interfaces. The interface energy is against the bulk semiconductor and the strained contact, whose strain energy is the learned potential's, at the chemical potentials given, which are in the middle of any range that is left free, and against the pure element for any added atoms. That with no reservoir has each cell at the potentials that favour it least, of those that the two crystals allow. A relaxation has settled once its forces are under 0.12 eV/Å and the next step promises under 0.03 eV, or once they are under 0.35 eV/Å and two steps have gained under 0.03 eV.", "check_against_measurements": {"summary": "This method failed its comparison with measurements on such contacts. Against 47 published barriers of cleanly laid contacts on III–V crystals, nearly all pure metals and two on an antimony-covered face, it was 0.30 eV off (root mean square), and 0.19 eV too low on average. The difference between two contacts on one crystal was 0.22 eV off, which is worse than the 0.17 eV of predicting none, though the difference between two semiconductors under one metal did beat that. These compounds, the ordered alloys and interface energies are unchecked. So these values are this method's, and aren't known to be a real contact's.", "properties": {}}, "notes": ["every interface is clean and at 0 K; the search lets the outer 3 to 4 Å of each crystal mix, which for a reactive metal can take up most or all of the contact, as that may be only 11 Å thick", "the search is short and can miss the lowest arrangement, and the barriers have no image lowering or band bending", "the k-mesh is shifted to leave out the zone's centre, so states at a band's very edge aren't sampled; a negative barrier means that the Fermi level lies in the band, and its size is rough", "VASP supplied the band edges' small steps from the k-mesh to the true extrema, and the spin–orbit shift", "the comparison with measurements above has no II–VI crystal; in a separate one, electron barriers on ZnS, ZnTe and CdTe were nearly 0.4 eV too low"], "caution": "Some of these results are doubtful; see the notes after them.", "electron_barrier_eV": 0.65, "hole_barrier_eV": 1.64, "hse06_band_gap_eV": 2.29, "interface_energy_J_per_m2": -0.82, "interface_energy_with_no_reservoir_J_per_m2": -0.02, "values_are": "means over the cells", "cells_without_a_result": 0, "barrier_standard_error_eV": 0.39, "barrier_standard_error_is": "from these cells' scatter", "chemical_potentials_against_the_elements_eV": {"Zn": -0.85, "Se": -0.85, "Y": -1.54, "Te": -1.54}, "cells": [{"contact_face": "(110)", "contact_strains_percent": [6.1, 6.1], "area_angstrom2": 90.8, "formula": "Se53Te20Y21Zn44", "electron_barrier_eV": 0.7, "hole_barrier_eV": 1.6, "interface_energy_J_per_m2": -1.1, "rough_electron_barriers_at_the_semiconductors_upper_and_lower_faces_from_the_field_in_its_middle_eV": [0.93, 0.46], "k_mesh": [4, 2, 1], "largest_force_eV_per_angstrom": 0.093, "relaxation_settled": true, "thickest_mixed_layer_angstrom": 2.4, "contact_atoms": 41, "contact_atoms_over_3.6_angstrom_from_the_semiconductors": 29, "structure_from_the_learned_potential": {"lattice_angstrom": [[8.015, 0.0, 0.0], [0.0, 11.334, 0.0], [0.688, -1.722, 41.087]], "species": ["Te", "Te", "Te", "Y", "Y", "Te", "Te", "Se", "Y", "Se", "Y", "Y", "Y", "Se", "Se", "Zn", "Se", "Se", "Se", "Se", "Zn", "Se", "Zn", "Zn", "Zn", "Zn", "Zn", "Se", "Zn", "Zn", "Se", "Se", "Se", "Se", "Se", "Se", "Se", "Zn", "Zn", "Zn", "Zn", "Se", "Se", "Se", "Se", "Zn", "Zn", "Zn", "Zn", "Se", "Se", "Se", "Se", "Zn", "Zn", "Zn", "Zn", "Se", "Se", "Se", "Se", "Zn", "Zn", "Zn", "Zn", "Se", "Se", "Se", "Se", "Zn", "Zn", "Zn", "Zn", "Se", "Se", "Se", "Se", "Zn", "Zn", "Zn", "Zn", "Se", "Se", "Se", "Se", "Zn", "Zn", "Zn", "Zn", "Se", "Se", "Se", "Se", "Zn", "Zn", "Zn", "Zn", "Zn", "Zn", "Se", "Zn", "Se", "Se", "Se", "Y", "Se", "Se", "Se", "Y", "Y", "Y", "Se", "Te", "Te", "Te", "Y", "Y", "Te", "Te", "Te", "Y", "Y", "Y", "Te", "Te", "Te", "Y", "Y", "Y", "Te", "Te", "Te", "Y", "Y", "Y", "Te", "Te", "Te"], "cartesian_positions_angstrom": [[2.252, 11.218, -16.011], [7.357, 3.758, -15.791], [5.064, 7.853, -15.893], [7.663, 9.55, -16.154], [4.858, 1.715, -16.158], [6.647, 0.271, -14.119], [0.732, 7.519, -14.113], [3.365, 2.399, -13.84], [1.923, 4.777, -13.838], [4.438, 5.546, -12.646], [5.931, 8.173, -12.738], [1.606, 0.368, -12.78], [5.884, 3.034, -12.701], [3.745, 9.927, -12.183], [0.265, 4.086, -11.871], [1.838, 8.419, -11.825], [7.908, 9.848, -11.544], [5.882, 1.53, -10.184], [6.124, 7.14, -10.037], [1.978, 1.395, -10.144], [4.131, 5.748, -10.074], [2.048, 7.002, -9.922], [3.967, 11.287, -10.023], [0.038, 5.627, -9.906], [7.902, 11.494, -9.75], [2.035, 8.517, -7.973], [5.948, 2.808, -8.02], [3.993, 4.262, -8.111], [6.046, 8.503, -7.981], [2.012, 2.822, -8.021], [4.043, 9.909, -8.036], [7.988, 4.181, -7.987], [0.01, 9.919, -7.937], [6.011, 7.084, -6.011], [6.011, 1.417, -6.011], [2.004, 7.084, -6.011], [2.004, 1.417, -6.011], [0.0, 0.0, -6.011], [0.0, 5.667, -6.011], [4.007, 0.0, -6.011], [4.007, 5.667, -6.011], [0.0, 9.918, -4.007], [0.0, 4.25, -4.007], [4.007, 9.918, -4.007], [4.007, 4.25, -4.007], [2.004, 2.834, -4.007], [2.004, 8.501, -4.007], [6.011, 2.834, -4.007], [6.011, 8.501, -4.007], [2.004, 1.417, -2.004], [2.004, 7.084, -2.004], [6.011, 1.417, -2.004], [6.011, 7.084, -2.004], [4.007, 5.667, -2.004], [4.007, 0.0, -2.004], [0.0, 5.667, -2.004], [0.0, 0.0, -2.004], [4.007, 4.25, 0.0], [4.007, 9.918, 0.0], [0.0, 4.25, 0.0], [0.0, 9.918, 0.0], [6.011, 8.501, 0.0], [6.011, 2.834, 0.0], [2.004, 8.501, 0.0], [2.004, 2.834, 0.0], [6.011, 7.084, 2.004], [6.011, 1.417, 2.004], [2.004, 7.084, 2.004], [2.004, 1.417, 2.004], [0.0, 0.0, 2.004], [0.0, 5.667, 2.004], [4.007, 0.0, 2.004], [4.007, 5.667, 2.004], [0.0, 9.918, 4.007], [0.0, 4.25, 4.007], [4.007, 9.918, 4.007], [4.007, 4.25, 4.007], [2.004, 2.834, 4.007], [2.004, 8.501, 4.007], [6.011, 2.834, 4.007], [6.011, 8.501, 4.007], [2.004, 1.417, 6.011], [2.004, 7.084, 6.011], [6.011, 1.417, 6.011], [6.011, 7.084, 6.011], [4.007, 5.667, 6.011], [4.007, 0.0, 6.011], [0.0, 5.667, 6.011], [0.0, 0.0, 6.011], [4.054, 4.159, 7.9], [3.999, 9.912, 7.99], [7.94, 4.314, 8.074], [0.028, 9.939, 8.102], [1.934, 2.95, 7.911], [6.023, 8.517, 8.024], [2.001, 8.488, 8.007], [6.062, 2.733, 8.059], [4.019, 5.613, 9.762], [3.958, 11.298, 10.005], [6.07, 1.23, 10.03], [7.934, 5.714, 10.136], [2.003, 7.058, 10.007], [5.932, 7.236, 10.133], [2.134, 1.71, 10.006], [0.496, 10.999, 10.788], [4.026, 4.638, 11.995], [2.985, 10.178, 11.932], [7.936, 4.591, 12.273], [3.846, 7.572, 12.142], [6.031, 2.653, 12.438], [1.942, 2.774, 12.625], [-0.026, 0.831, 13.244], [5.918, 8.974, 14.637], [4.064, 2.057, 14.696], [2.013, 6.63, 14.478], [5.396, 11.451, 16.365], [8.135, 7.858, 16.433], [2.597, 9.973, 16.782], [6.222, 5.486, 16.431], [7.971, 1.844, 16.857], [1.47, 11.658, 18.899], [3.99, 7.388, 16.439], [7.021, 3.914, 18.744], [4.245, 2.046, 18.854], [6.926, 9.7, 18.811], [1.612, 5.887, 18.7], [5.465, 11.539, 20.988], [8.341, 7.753, 20.795], [2.994, 4.043, 20.847], [8.252, 2.176, 21.118], [2.864, 9.708, 20.974], [5.652, 5.792, 20.924], [1.573, 11.547, 23.146], [4.268, 7.724, 22.981], [6.896, 4.067, 23.236], [4.194, 2.163, 23.146], [6.958, 9.598, 22.85], [1.62, 5.87, 22.927]]}, "structure_relaxed_in_r2scan": {"lattice_angstrom": [[8.015, 0.0, 0.0], [0.0, 11.334, 0.0], [0.667, -1.715, 41.028]], "species": ["Te", "Te", "Te", "Y", "Y", "Te", "Te", "Se", "Y", "Se", "Y", "Y", "Y", "Se", "Se", "Zn", "Se", "Se", "Se", "Se", "Zn", "Se", "Zn", "Zn", "Zn", "Zn", "Zn", "Se", "Zn", "Zn", "Se", "Se", "Se", "Se", "Se", "Se", "Se", "Zn", "Zn", "Zn", "Zn", "Se", "Se", "Se", "Se", "Zn", "Zn", "Zn", "Zn", "Se", "Se", "Se", "Se", "Zn", "Zn", "Zn", "Zn", "Se", "Se", "Se", "Se", "Zn", "Zn", "Zn", "Zn", "Se", "Se", "Se", "Se", "Zn", "Zn", "Zn", "Zn", "Se", "Se", "Se", "Se", "Zn", "Zn", "Zn", "Zn", "Se", "Se", "Se", "Se", "Zn", "Zn", "Zn", "Zn", "Se", "Se", "Se", "Se", "Zn", "Zn", "Zn", "Zn", "Zn", "Zn", "Se", "Zn", "Se", "Se", "Se", "Y", "Se", "Se", "Se", "Y", "Y", "Y", "Se", "Te", "Te", "Te", "Y", "Y", "Te", "Te", "Te", "Y", "Y", "Y", "Te", "Te", "Te", "Y", "Y", "Y", "Te", "Te", "Te", "Y", "Y", "Y", "Te", "Te", "Te"], "cartesian_positions_angstrom": [[2.267, 11.159, -15.959], [7.382, 3.726, -15.738], [5.047, 7.835, -15.847], [7.631, 9.614, -16.177], [4.791, 1.659, -16.122], [6.594, 0.249, -14.062], [0.746, 7.53, -14.092], [3.342, 2.399, -13.732], [1.902, 4.772, -13.831], [4.438, 5.559, -12.62], [5.945, 8.189, -12.773], [1.582, 0.316, -12.85], [5.911, 3.049, -12.765], [3.746, 9.916, -12.156], [0.273, 4.072, -11.824], [1.85, 8.395, -11.827], [7.927, 9.82, -11.494], [5.879, 1.521, -10.178], [6.134, 7.136, -10.026], [1.973, 1.392, -10.127], [4.143, 5.75, -10.102], [2.051, 6.992, -9.896], [3.956, 11.285, -10.045], [0.034, 5.611, -9.927], [7.9, 11.501, -9.769], [2.032, 8.527, -7.991], [5.944, 2.799, -8.057], [3.995, 4.268, -8.104], [6.048, 8.503, -8.006], [2.012, 2.818, -8.057], [4.043, 9.913, -8.026], [7.987, 4.178, -7.968], [0.012, 9.923, -7.922], [6.011, 7.084, -6.011], [6.011, 1.417, -6.011], [2.004, 7.084, -6.011], [2.004, 1.417, -6.011], [0.0, 0.0, -6.011], [0.0, 5.667, -6.011], [4.007, 0.0, -6.011], [4.007, 5.667, -6.011], [0.0, 9.918, -4.007], [0.0, 4.25, -4.007], [4.007, 9.918, -4.007], [4.007, 4.25, -4.007], [2.004, 2.834, -4.007], [2.004, 8.501, -4.007], [6.011, 2.834, -4.007], [6.011, 8.501, -4.007], [2.004, 1.417, -2.004], [2.004, 7.084, -2.004], [6.011, 1.417, -2.004], [6.011, 7.084, -2.004], [4.007, 5.667, -2.004], [4.007, 0.0, -2.004], [0.0, 5.667, -2.004], [0.0, 0.0, -2.004], [4.007, 4.25, 0.0], [4.007, 9.918, 0.0], [0.0, 4.25, 0.0], [0.0, 9.918, 0.0], [6.011, 8.501, 0.0], [6.011, 2.834, 0.0], [2.004, 8.501, 0.0], [2.004, 2.834, 0.0], [6.011, 7.084, 2.004], [6.011, 1.417, 2.004], [2.004, 7.084, 2.004], [2.004, 1.417, 2.004], [0.0, 0.0, 2.004], [0.0, 5.667, 2.004], [4.007, 0.0, 2.004], [4.007, 5.667, 2.004], [0.0, 9.918, 4.007], [0.0, 4.25, 4.007], [4.007, 9.918, 4.007], [4.007, 4.25, 4.007], [2.004, 2.834, 4.007], [2.004, 8.501, 4.007], [6.011, 2.834, 4.007], [6.011, 8.501, 4.007], [2.004, 1.417, 6.011], [2.004, 7.084, 6.011], [6.011, 1.417, 6.011], [6.011, 7.084, 6.011], [4.007, 5.667, 6.011], [4.007, 0.0, 6.011], [0.0, 5.667, 6.011], [0.0, 0.0, 6.011], [4.056, 4.16, 7.892], [4.0, 9.921, 7.983], [7.946, 4.311, 8.067], [0.035, 9.941, 8.084], [1.931, 2.945, 7.932], [6.026, 8.528, 8.037], [2.006, 8.485, 8.03], [6.066, 2.732, 8.075], [4.036, 5.629, 9.745], [3.955, 11.308, 10.014], [6.071, 1.224, 10.024], [7.954, 5.722, 10.14], [2.02, 7.058, 10.011], [5.948, 7.237, 10.12], [2.151, 1.731, 10.026], [0.516, 11.012, 10.78], [4.075, 4.631, 11.956], [2.996, 10.138, 11.902], [7.911, 4.625, 12.277], [3.874, 7.567, 12.23], [6.052, 2.637, 12.454], [1.951, 2.855, 12.65], [0.042, 0.854, 13.212], [5.916, 8.972, 14.645], [4.058, 1.964, 14.628], [2.09, 6.54, 14.529], [5.357, 11.447, 16.449], [8.139, 7.806, 16.435], [2.523, 9.953, 16.702], [6.218, 5.442, 16.4], [7.92, 1.826, 16.85], [1.4, 11.594, 18.881], [4.029, 7.389, 16.523], [7.008, 3.895, 18.759], [4.17, 2.035, 18.828], [6.826, 9.63, 18.744], [1.615, 5.902, 18.713], [5.394, 11.473, 20.958], [8.268, 7.758, 20.833], [2.94, 4.013, 20.87], [8.212, 2.135, 21.102], [2.823, 9.676, 20.911], [5.636, 5.756, 20.912], [1.479, 11.422, 23.153], [4.43, 7.854, 22.938], [6.947, 4.106, 23.257], [4.208, 2.148, 23.115], [6.948, 9.658, 22.824], [1.591, 5.872, 22.93]]}}, {"contact_face": "(100)", "contact_strains_percent": [2.8, -3.1], "area_angstrom2": 113.5, "formula": "Se66Te30Y30Zn57", "electron_barrier_eV": 1.3, "hole_barrier_eV": 0.99, "interface_energy_J_per_m2": -0.7, "rough_electron_barriers_at_the_semiconductors_upper_and_lower_faces_from_the_field_in_its_middle_eV": [1.4, 1.2], "k_mesh": [4, 2, 1], "largest_force_eV_per_angstrom": 0.102, "relaxation_settled": true, "thickest_mixed_layer_angstrom": 0.2, "contact_atoms": 60, "contact_atoms_over_3.6_angstrom_from_the_semiconductors": 41, "structure_from_the_learned_potential": {"lattice_angstrom": [[-8.015, 5.667, 0.0], [-4.007, -11.334, 0.0], [-1.941, 0.865, 42.414]], "species": ["Te", "Te", "Te", "Te", "Te", "Te", "Y", "Y", "Y", "Y", "Y", "Y", "Se", "Se", "Se", "Se", "Se", "Se", "Se", "Se", "Se", "Zn", "Zn", "Zn", "Zn", "Se", "Zn", "Zn", "Zn", "Zn", "Zn", "Zn", "Se", "Se", "Se", "Se", "Se", "Se", "Se", "Se", "Se", "Se", "Zn", "Zn", "Zn", "Zn", "Zn", "Se", "Se", "Se", "Se", "Se", "Zn", "Zn", "Zn", "Zn", "Zn", "Se", "Se", "Se", "Se", "Se", "Zn", "Zn", "Zn", "Zn", "Zn", "Se", "Se", "Se", "Se", "Se", "Zn", "Zn", "Zn", "Zn", "Zn", "Se", "Se", "Se", "Se", "Se", "Zn", "Zn", "Zn", "Zn", "Zn", "Se", "Se", "Se", "Se", "Se", "Zn", "Zn", "Zn", "Zn", "Zn", "Se", "Se", "Se", "Se", "Se", "Zn", "Zn", "Zn", "Zn", "Zn", "Se", "Se", "Se", "Zn", "Se", "Zn", "Se", "Zn", "Zn", "Zn", "Zn", "Zn", "Zn", "Zn", "Se", "Zn", "Se", "Se", "Se", "Se", "Zn", "Se", "Se", "Se", "Se", "Zn", "Se", "Y", "Y", "Se", "Y", "Y", "Y", "Y", "Te", "Te", "Te", "Te", "Te", "Te", "Y", "Y", "Y", "Y", "Y", "Y", "Te", "Te", "Te", "Te", "Te", "Te", "Y", "Y", "Y", "Y", "Y", "Y", "Te", "Te", "Te", "Te", "Te", "Te", "Y", "Y", "Y", "Y", "Y", "Y", "Te", "Te", "Te", "Te", "Te", "Te"], "cartesian_positions_angstrom": [[-7.083, -2.017, -14.982], [-4.914, -5.585, -14.684], [-11.278, -3.807, -14.753], [-5.053, 3.238, -14.528], [-8.772, 1.52, -14.673], [-2.975, 0.119, -14.469], [-10.079, -1.146, -13.842], [-5.919, -8.302, -13.178], [-6.042, 0.377, -13.181], [-9.992, -5.637, -12.732], [-2.102, -2.358, -12.689], [-6.323, -3.596, -12.462], [-7.436, -6.23, -12.042], [-8.073, -1.36, -11.88], [-3.793, -7.319, -11.736], [-4.537, -1.595, -11.767], [-7.809, 4.101, -11.69], [-2.076, 1.47, -10.297], [-6.015, 1.433, -10.246], [-2.044, -4.137, -10.205], [-9.986, -4.298, -10.118], [-8.058, 0.101, -9.927], [-3.947, -5.682, -9.941], [-0.071, 0.096, -9.886], [-4.052, 0.082, -9.864], [-5.956, -4.248, -9.755], [-7.971, -5.604, -9.686], [-5.988, -8.6, -8.122], [-6.051, 2.782, -8.094], [-1.994, -2.88, -8.062], [-10.014, -2.855, -8.04], [-5.984, -2.714, -7.903], [-8.04, -1.391, -8.003], [-8.033, 4.236, -7.986], [-4.004, -7.135, -7.985], [-3.952, -1.398, -7.971], [-8.014, -7.214, -7.943], [-6.011, -4.25, -6.011], [-6.011, 1.417, -6.011], [-2.004, -4.25, -6.011], [-6.011, -9.918, -6.011], [-10.018, -4.25, -6.011], [-4.007, 0.0, -6.011], [-8.014, -5.667, -6.011], [0.0, 0.0, -6.011], [-4.007, -5.667, -6.011], [-8.014, 0.0, -6.011], [-4.007, -1.417, -4.007], [-8.014, -7.084, -4.007], [-8.014, 4.25, -4.007], [-4.007, -7.084, -4.007], [-8.014, -1.417, -4.007], [-6.011, -8.501, -4.007], [-6.011, -2.834, -4.007], [-10.018, -2.834, -4.007], [-2.004, -2.834, -4.007], [-6.011, 2.834, -4.007], [-6.011, -9.918, -2.004], [-6.011, -4.25, -2.004], [-10.018, -4.25, -2.004], [-2.004, -4.25, -2.004], [-6.011, 1.417, -2.004], [-4.007, -5.667, -2.004], [-4.007, 0.0, -2.004], [-8.014, 0.0, -2.004], [-4.007, -11.334, -2.004], [-8.014, -5.667, -2.004], [-4.007, -7.084, 0.0], [-4.007, -1.417, 0.0], [-8.014, -1.417, 0.0], [-8.014, 4.25, 0.0], [-8.014, -7.084, 0.0], [-2.004, -2.834, 0.0], [-6.011, -8.501, 0.0], [-6.011, 2.834, 0.0], [-10.018, -2.834, 0.0], [-6.011, -2.834, 0.0], [-2.004, -4.25, 2.004], [-6.011, -9.918, 2.004], [-6.011, 1.417, 2.004], [-10.018, -4.25, 2.004], [-6.011, -4.25, 2.004], [-4.007, -11.334, 2.004], [-4.007, -5.667, 2.004], [-8.014, -5.667, 2.004], [-8.014, 0.0, 2.004], [-4.007, 0.0, 2.004], [-8.014, 4.25, 4.007], [-4.007, -7.084, 4.007], [-8.014, -7.084, 4.007], [-8.014, -1.417, 4.007], [-4.007, -1.417, 4.007], [-10.018, -2.834, 4.007], [-2.004, -2.834, 4.007], [-6.011, -2.834, 4.007], [-6.011, 2.834, 4.007], [-6.011, -8.501, 4.007], [-10.018, -4.25, 6.011], [-2.004, -4.25, 6.011], [-6.011, -4.25, 6.011], [-6.011, 1.417, 6.011], [-6.011, -9.918, 6.011], [-8.014, 0.0, 6.011], [-4.007, -11.334, 6.011], [-4.007, 0.0, 6.011], [-8.014, -5.667, 6.011], [-4.007, -5.667, 6.011], [-7.954, -7.122, 7.954], [-3.987, -7.099, 7.981], [-8.052, 4.234, 8.0], [-5.982, 2.924, 7.932], [-4.064, -1.395, 8.077], [-2.059, -2.789, 7.954], [-8.013, -1.366, 8.103], [-10.005, -2.827, 8.034], [-5.959, -8.567, 8.055], [-6.061, -2.914, 8.063], [-7.994, -5.744, 9.946], [-0.086, 0.092, 9.905], [-3.932, 0.273, 9.9], [-4.209, -5.72, 9.983], [-10.004, -4.371, 9.926], [-7.827, 0.158, 10.014], [-5.944, 1.67, 10.009], [-6.111, -4.241, 10.057], [-2.077, -4.289, 10.082], [-5.954, -9.754, 10.159], [-2.304, -2.268, 11.308], [-3.614, -7.286, 11.872], [-8.245, -7.022, 12.126], [-8.22, 4.304, 12.082], [-3.907, -0.812, 12.243], [-10.087, -3.832, 12.356], [-7.525, -0.17, 12.474], [-6.125, 2.438, 12.817], [-2.217, -5.281, 13.145], [-4.748, -4.197, 13.031], [-5.878, -6.66, 13.383], [-5.852, -1.932, 14.203], [-1.882, -0.362, 14.255], [-9.915, -4.177, 15.204], [-4.918, -8.914, 15.332], [-4.767, 0.787, 15.303], [-7.034, 4.332, 15.45], [-8.9, -1.27, 15.445], [-2.756, -2.948, 15.456], [-6.963, -4.744, 15.59], [-6.965, 4.439, 18.454], [-4.931, 0.743, 18.349], [-2.925, -3.067, 18.4], [-8.982, -1.194, 18.399], [-6.939, -4.935, 18.549], [-5.006, -8.715, 18.386], [-5.932, -2.089, 18.486], [-3.957, -5.895, 18.401], [-10.006, -4.035, 18.498], [-7.962, -7.759, 18.385], [-1.945, -0.224, 18.541], [-7.945, 1.622, 18.416], [-7.951, 1.641, 21.516], [-5.973, -2.094, 21.584], [-3.977, -5.897, 21.531], [-9.99, -4.0, 21.612], [-7.95, -7.766, 21.482], [-1.947, -0.227, 21.649], [-6.972, -4.928, 21.64], [-4.966, -8.73, 21.525], [-6.963, 4.486, 21.645], [-4.938, 0.734, 21.61], [-2.951, -3.061, 21.562], [-8.98, -1.178, 21.47], [-8.944, -1.205, 24.501], [-6.967, -4.885, 24.786], [-4.972, -8.735, 24.622], [-6.986, 4.468, 24.952], [-4.946, 0.772, 24.951], [-2.932, -3.076, 24.687], [-7.968, -7.737, 24.608], [-1.964, -0.23, 24.776], [-7.949, 1.64, 24.612], [-5.908, -2.068, 24.697], [-3.965, -5.899, 24.644], [-9.999, -4.023, 24.729]]}, "structure_relaxed_in_r2scan": {"lattice_angstrom": [[-8.015, 5.667, 0.0], [-4.007, -11.334, 0.0], [-1.951, 0.878, 42.427]], "species": ["Te", "Te", "Te", "Te", "Te", "Te", "Y", "Y", "Y", "Y", "Y", "Y", "Se", "Se", "Se", "Se", "Se", "Se", "Se", "Se", "Se", "Zn", "Zn", "Zn", "Zn", "Se", "Zn", "Zn", "Zn", "Zn", "Zn", "Zn", "Se", "Se", "Se", "Se", "Se", "Se", "Se", "Se", "Se", "Se", "Zn", "Zn", "Zn", "Zn", "Zn", "Se", "Se", "Se", "Se", "Se", "Zn", "Zn", "Zn", "Zn", "Zn", "Se", "Se", "Se", "Se", "Se", "Zn", "Zn", "Zn", "Zn", "Zn", "Se", "Se", "Se", "Se", "Se", "Zn", "Zn", "Zn", "Zn", "Zn", "Se", "Se", "Se", "Se", "Se", "Zn", "Zn", "Zn", "Zn", "Zn", "Se", "Se", "Se", "Se", "Se", "Zn", "Zn", "Zn", "Zn", "Zn", "Se", "Se", "Se", "Se", "Se", "Zn", "Zn", "Zn", "Zn", "Zn", "Se", "Se", "Se", "Zn", "Se", "Zn", "Se", "Zn", "Zn", "Zn", "Zn", "Zn", "Zn", "Zn", "Se", "Zn", "Se", "Se", "Se", "Se", "Zn", "Se", "Se", "Se", "Se", "Zn", "Se", "Y", "Y", "Se", "Y", "Y", "Y", "Y", "Te", "Te", "Te", "Te", "Te", "Te", "Y", "Y", "Y", "Y", "Y", "Y", "Te", "Te", "Te", "Te", "Te", "Te", "Y", "Y", "Y", "Y", "Y", "Y", "Te", "Te", "Te", "Te", "Te", "Te", "Y", "Y", "Y", "Y", "Y", "Y", "Te", "Te", "Te", "Te", "Te", "Te"], "cartesian_positions_angstrom": [[-7.096, -2.065, -14.978], [-4.892, -5.569, -14.685], [-11.278, -3.824, -14.763], [-5.077, 3.244, -14.554], [-8.762, 1.512, -14.692], [-2.96, 0.09, -14.496], [-10.076, -1.158, -13.85], [-5.917, -8.309, -13.173], [-6.042, 0.338, -13.218], [-9.999, -5.656, -12.733], [-2.115, -2.393, -12.712], [-6.342, -3.578, -12.424], [-7.428, -6.216, -12.044], [-8.073, -1.346, -11.868], [-3.773, -7.344, -11.73], [-4.529, -1.614, -11.736], [-7.85, 4.118, -11.716], [-2.074, 1.478, -10.29], [-6.012, 1.458, -10.25], [-2.045, -4.13, -10.194], [-9.982, -4.298, -10.105], [-8.053, 0.118, -9.929], [-3.94, -5.691, -9.963], [-0.074, 0.097, -9.899], [-4.056, 0.087, -9.878], [-5.945, -4.258, -9.727], [-7.968, -5.612, -9.694], [-5.986, -8.594, -8.13], [-6.054, 2.78, -8.098], [-1.999, -2.876, -8.067], [-10.014, -2.854, -8.044], [-5.984, -2.702, -7.904], [-8.039, -1.387, -8.0], [-8.031, 4.239, -7.99], [-4.001, -7.134, -7.982], [-3.954, -1.388, -7.97], [-8.017, -7.215, -7.94], [-6.011, -4.25, -6.011], [-6.011, 1.417, -6.011], [-2.004, -4.25, -6.011], [-6.011, -9.918, -6.011], [-10.018, -4.25, -6.011], [-4.007, 0.0, -6.011], [-8.014, -5.667, -6.011], [0.0, 0.0, -6.011], [-4.007, -5.667, -6.011], [-8.014, 0.0, -6.011], [-4.007, -1.417, -4.007], [-8.014, -7.084, -4.007], [-8.014, 4.25, -4.007], [-4.007, -7.084, -4.007], [-8.014, -1.417, -4.007], [-6.011, -8.501, -4.007], [-6.011, -2.834, -4.007], [-10.018, -2.834, -4.007], [-2.004, -2.834, -4.007], [-6.011, 2.834, -4.007], [-6.011, -9.918, -2.004], [-6.011, -4.25, -2.004], [-10.018, -4.25, -2.004], [-2.004, -4.25, -2.004], [-6.011, 1.417, -2.004], [-4.007, -5.667, -2.004], [-4.007, 0.0, -2.004], [-8.014, 0.0, -2.004], [-4.007, -11.334, -2.004], [-8.014, -5.667, -2.004], [-4.007, -7.084, 0.0], [-4.007, -1.417, 0.0], [-8.014, -1.417, 0.0], [-8.014, 4.25, 0.0], [-8.014, -7.084, 0.0], [-2.004, -2.834, 0.0], [-6.011, -8.501, 0.0], [-6.011, 2.834, 0.0], [-10.018, -2.834, 0.0], [-6.011, -2.834, 0.0], [-2.004, -4.25, 2.004], [-6.011, -9.918, 2.004], [-6.011, 1.417, 2.004], [-10.018, -4.25, 2.004], [-6.011, -4.25, 2.004], [-4.007, -11.334, 2.004], [-4.007, -5.667, 2.004], [-8.014, -5.667, 2.004], [-8.014, 0.0, 2.004], [-4.007, 0.0, 2.004], [-8.014, 4.25, 4.007], [-4.007, -7.084, 4.007], [-8.014, -7.084, 4.007], [-8.014, -1.417, 4.007], [-4.007, -1.417, 4.007], [-10.018, -2.834, 4.007], [-2.004, -2.834, 4.007], [-6.011, -2.834, 4.007], [-6.011, 2.834, 4.007], [-6.011, -8.501, 4.007], [-10.018, -4.25, 6.011], [-2.004, -4.25, 6.011], [-6.011, -4.25, 6.011], [-6.011, 1.417, 6.011], [-6.011, -9.918, 6.011], [-8.014, 0.0, 6.011], [-4.007, -11.334, 6.011], [-4.007, 0.0, 6.011], [-8.014, -5.667, 6.011], [-4.007, -5.667, 6.011], [-7.95, -7.123, 7.943], [-3.982, -7.1, 7.979], [-8.048, 4.232, 7.993], [-5.979, 2.929, 7.93], [-4.06, -1.392, 8.072], [-2.061, -2.785, 7.951], [-8.009, -1.369, 8.098], [-9.999, -2.831, 8.047], [-5.956, -8.567, 8.056], [-6.057, -2.911, 8.062], [-7.987, -5.763, 9.954], [-0.085, 0.08, 9.909], [-3.925, 0.268, 9.907], [-4.203, -5.718, 9.979], [-9.995, -4.378, 9.942], [-7.82, 0.16, 10.001], [-5.932, 1.662, 9.99], [-6.107, -4.251, 10.04], [-2.072, -4.298, 10.046], [-5.945, -9.76, 10.145], [-2.29, -2.305, 11.309], [-3.605, -7.287, 11.876], [-8.211, -7.084, 12.096], [-8.216, 4.29, 12.074], [-3.888, -0.833, 12.235], [-10.102, -3.774, 12.34], [-7.526, -0.163, 12.465], [-6.131, 2.438, 12.795], [-2.208, -5.288, 13.162], [-4.739, -4.212, 13.018], [-5.87, -6.664, 13.377], [-5.865, -1.938, 14.164], [-1.867, -0.359, 14.248], [-9.95, -4.146, 15.192], [-4.944, -8.892, 15.361], [-4.786, 0.77, 15.32], [-7.032, 4.351, 15.463], [-8.924, -1.257, 15.479], [-2.785, -2.94, 15.463], [-7.0, -4.758, 15.56], [-6.973, 4.464, 18.449], [-4.941, 0.735, 18.332], [-2.928, -3.069, 18.402], [-8.972, -1.179, 18.417], [-6.947, -4.933, 18.488], [-4.996, -8.73, 18.398], [-5.936, -2.095, 18.488], [-3.963, -5.9, 18.418], [-9.996, -4.023, 18.483], [-7.97, -7.765, 18.445], [-1.951, -0.229, 18.494], [-7.944, 1.641, 18.433], [-7.978, 1.658, 21.552], [-5.933, -2.104, 21.602], [-3.933, -5.903, 21.561], [-10.004, -3.999, 21.605], [-7.962, -7.766, 21.59], [-1.951, -0.228, 21.609], [-6.961, -4.934, 21.627], [-4.974, -8.721, 21.534], [-6.966, 4.492, 21.653], [-4.952, 0.732, 21.614], [-2.952, -3.061, 21.565], [-8.956, -1.182, 21.491], [-8.952, -1.189, 24.538], [-6.976, -4.908, 24.793], [-4.98, -8.72, 24.643], [-6.974, 4.471, 24.926], [-4.942, 0.744, 24.941], [-2.933, -3.07, 24.7], [-7.972, -7.755, 24.7], [-1.957, -0.228, 24.756], [-7.949, 1.644, 24.648], [-5.924, -2.087, 24.712], [-3.966, -5.891, 24.679], [-9.997, -4.017, 24.724]]}}, {"contact_face": "(111)", "contact_strains_percent": [6.1, 4.0], "area_angstrom2": 90.8, "formula": "Se53Te20Y24Zn46", "electron_barrier_eV": -0.04, "hole_barrier_eV": 2.33, "interface_energy_J_per_m2": -0.67, "rough_electron_barriers_at_the_semiconductors_upper_and_lower_faces_from_the_field_in_its_middle_eV": [-0.32, 0.24], "k_mesh": [4, 2, 1], "largest_force_eV_per_angstrom": 0.071, "relaxation_settled": true, "thickest_mixed_layer_angstrom": 1.6, "contact_atoms": 44, "contact_atoms_over_3.6_angstrom_from_the_semiconductors": 29, "structure_from_the_learned_potential": {"lattice_angstrom": [[-8.015, 0.0, 0.0], [-4.007, -11.334, 0.0], [-0.862, 4.092, 40.779]], "species": ["Te", "Te", "Te", "Te", "Te", "Y", "Y", "Y", "Zn", "Y", "Se", "Se", "Se", "Se", "Se", "Se", "Se", "Se", "Zn", "Zn", "Zn", "Zn", "Zn", "Zn", "Zn", "Zn", "Se", "Se", "Se", "Se", "Se", "Se", "Se", "Se", "Zn", "Zn", "Zn", "Zn", "Se", "Se", "Se", "Se", "Zn", "Zn", "Zn", "Zn", "Se", "Se", "Se", "Se", "Zn", "Zn", "Zn", "Zn", "Se", "Se", "Se", "Se", "Zn", "Zn", "Zn", "Zn", "Se", "Se", "Se", "Se", "Zn", "Zn", "Zn", "Zn", "Se", "Se", "Se", "Se", "Zn", "Zn", "Zn", "Zn", "Se", "Se", "Se", "Se", "Zn", "Zn", "Zn", "Zn", "Se", "Se", "Zn", "Zn", "Se", "Se", "Zn", "Zn", "Zn", "Zn", "Se", "Se", "Zn", "Zn", "Se", "Se", "Se", "Se", "Y", "Se", "Se", "Y", "Y", "Y", "Se", "Y", "Zn", "Te", "Te", "Te", "Te", "Te", "Y", "Y", "Y", "Y", "Y", "Te", "Te", "Te", "Te", "Te", "Y", "Y", "Y", "Y", "Y", "Te", "Te", "Te", "Te", "Te", "Y", "Y", "Y", "Y", "Y"], "cartesian_positions_angstrom": [[-1.522, -1.231, -15.176], [-9.159, -5.557, -14.968], [-5.368, -8.063, -15.0], [-9.161, -10.108, -14.97], [-5.172, -3.502, -14.999], [-6.502, -5.397, -12.926], [-6.455, -10.286, -12.792], [-2.596, -3.611, -12.816], [-7.79, -2.519, -12.748], [-10.46, -8.753, -12.447], [-7.817, 0.053, -12.419], [-3.841, -6.291, -12.283], [-3.838, -1.222, -12.058], [-7.961, -7.531, -11.952], [-6.112, -4.294, -10.244], [-1.951, -4.208, -10.087], [-6.002, -9.85, -10.001], [-9.922, -9.839, -9.901], [-8.07, -5.823, -9.984], [-7.964, 0.158, -9.92], [-4.011, -5.554, -9.913], [-3.936, -0.052, -9.9], [-6.056, -2.892, -8.055], [-1.977, -2.838, -8.008], [-6.016, -8.471, -7.966], [-10.011, -8.446, -7.921], [-8.002, -1.419, -8.075], [-4.013, -7.068, -8.03], [-4.028, -1.499, -7.993], [-8.01, -7.085, -7.961], [-10.018, -9.918, -6.011], [-6.011, -9.918, -6.011], [-6.011, -4.25, -6.011], [-2.004, -4.25, -6.011], [-8.014, -5.667, -6.011], [-4.007, -5.667, -6.011], [-4.007, 0.0, -6.011], [0.0, 0.0, -6.011], [-8.014, -7.084, -4.007], [-4.007, -7.084, -4.007], [-4.007, -1.417, -4.007], [-8.014, -1.417, -4.007], [-6.011, -2.834, -4.007], [-2.004, -2.834, -4.007], [-6.011, -8.501, -4.007], [-10.018, -8.501, -4.007], [-6.011, -4.25, -2.004], [-2.004, -4.25, -2.004], [-6.011, -9.918, -2.004], [-10.018, -9.918, -2.004], [-4.007, 0.0, -2.004], [0.0, 0.0, -2.004], [-4.007, -5.667, -2.004], [-8.014, -5.667, -2.004], [-4.007, -1.417, 0.0], [-8.014, -1.417, 0.0], [-4.007, -7.084, 0.0], [-8.014, -7.084, 0.0], [-6.011, -8.501, 0.0], [-10.018, -8.501, 0.0], [-2.004, -2.834, 0.0], [-6.011, -2.834, 0.0], [-6.011, -9.918, 2.004], [-10.018, -9.918, 2.004], [-2.004, -4.25, 2.004], [-6.011, -4.25, 2.004], [-4.007, -5.667, 2.004], [-8.014, -5.667, 2.004], [0.0, 0.0, 2.004], [-4.007, 0.0, 2.004], [-4.007, -7.084, 4.007], [-8.014, -7.084, 4.007], [-8.014, -1.417, 4.007], [-4.007, -1.417, 4.007], [-2.004, -2.834, 4.007], [-6.011, -2.834, 4.007], [-10.018, -8.501, 4.007], [-6.011, -8.501, 4.007], [-2.004, -4.25, 6.011], [-6.011, -4.25, 6.011], [-10.018, -9.918, 6.011], [-6.011, -9.918, 6.011], [0.0, 0.0, 6.011], [-4.007, 0.0, 6.011], [-8.014, -5.667, 6.011], [-4.007, -5.667, 6.011], [-8.0, -7.043, 8.014], [-4.02, -7.035, 8.024], [-6.006, -8.409, 7.87], [-10.019, -8.398, 7.882], [-8.016, -1.486, 8.081], [-4.011, -1.48, 8.095], [-2.006, -2.889, 8.026], [-6.011, -2.899, 8.03], [-8.012, 0.114, 9.897], [-4.003, 0.142, 9.904], [-10.023, -9.805, 9.849], [-6.001, -9.821, 9.837], [-8.01, -5.756, 10.038], [-4.025, -5.754, 10.057], [-1.999, -4.326, 10.216], [-6.023, -4.258, 10.275], [-7.997, -7.379, 12.148], [-4.069, -7.378, 12.206], [-5.929, -2.222, 12.311], [-4.008, -0.226, 12.424], [-7.99, -0.305, 12.398], [-6.003, -9.552, 12.592], [-10.032, -9.516, 12.642], [-10.056, -5.452, 12.779], [-4.052, -3.792, 13.66], [-6.122, -5.778, 13.695], [-8.244, -3.404, 14.034], [-6.052, -8.327, 15.587], [-10.069, -10.598, 15.671], [-1.822, -1.434, 15.621], [-9.933, -6.31, 15.739], [-6.442, -3.902, 16.113], [-3.448, -3.789, 16.608], [-7.451, -1.382, 17.532], [-7.416, -10.665, 17.279], [-3.449, -8.435, 17.396], [-7.453, -6.323, 17.626], [-4.63, -1.694, 18.978], [-4.882, -10.557, 19.121], [-8.86, -8.557, 19.096], [-4.641, -6.015, 19.002], [-8.974, -3.857, 18.968], [-9.956, -6.177, 20.768], [-6.346, -3.878, 20.655], [-1.937, -1.612, 20.824], [-10.205, -10.794, 20.697], [-6.214, -8.229, 20.682], [-3.53, -3.925, 22.334], [-7.348, -1.62, 22.502], [-7.496, -10.675, 22.322], [-3.533, -8.387, 22.323], [-7.431, -6.095, 22.502], [-8.956, -8.429, 23.96], [-4.726, -6.184, 24.179], [-8.904, -3.789, 23.994], [-4.619, -1.662, 24.117], [-4.838, -10.637, 23.987]]}, "structure_relaxed_in_r2scan": {"lattice_angstrom": [[-8.015, 0.0, 0.0], [-4.007, -11.334, 0.0], [-0.833, 4.069, 40.715]], "species": ["Te", "Te", "Te", "Te", "Te", "Y", "Y", "Y", "Zn", "Y", "Se", "Se", "Se", "Se", "Se", "Se", "Se", "Se", "Zn", "Zn", "Zn", "Zn", "Zn", "Zn", "Zn", "Zn", "Se", "Se", "Se", "Se", "Se", "Se", "Se", "Se", "Zn", "Zn", "Zn", "Zn", "Se", "Se", "Se", "Se", "Zn", "Zn", "Zn", "Zn", "Se", "Se", "Se", "Se", "Zn", "Zn", "Zn", "Zn", "Se", "Se", "Se", "Se", "Zn", "Zn", "Zn", "Zn", "Se", "Se", "Se", "Se", "Zn", "Zn", "Zn", "Zn", "Se", "Se", "Se", "Se", "Zn", "Zn", "Zn", "Zn", "Se", "Se", "Se", "Se", "Zn", "Zn", "Zn", "Zn", "Se", "Se", "Zn", "Zn", "Se", "Se", "Zn", "Zn", "Zn", "Zn", "Se", "Se", "Zn", "Zn", "Se", "Se", "Se", "Se", "Y", "Se", "Se", "Y", "Y", "Y", "Se", "Y", "Zn", "Te", "Te", "Te", "Te", "Te", "Y", "Y", "Y", "Y", "Y", "Te", "Te", "Te", "Te", "Te", "Y", "Y", "Y", "Y", "Y", "Te", "Te", "Te", "Te", "Te", "Y", "Y", "Y", "Y", "Y"], "cartesian_positions_angstrom": [[-1.521, -1.282, -15.127], [-9.199, -5.594, -15.0], [-5.378, -8.115, -14.918], [-9.18, -10.146, -14.921], [-5.219, -3.475, -14.934], [-6.548, -5.531, -13.048], [-6.416, -10.466, -12.872], [-2.582, -3.65, -12.856], [-7.709, -2.601, -12.76], [-10.468, -8.786, -12.446], [-7.773, -0.081, -12.354], [-3.86, -6.316, -12.253], [-3.854, -1.296, -11.991], [-8.015, -7.54, -11.873], [-6.12, -4.29, -10.221], [-1.948, -4.218, -10.07], [-5.991, -9.865, -10.005], [-9.919, -9.87, -9.871], [-8.068, -5.818, -10.012], [-7.964, 0.135, -9.912], [-4.025, -5.541, -9.929], [-3.917, -0.06, -9.902], [-6.062, -2.917, -8.11], [-1.978, -2.838, -8.045], [-6.018, -8.477, -8.012], [-10.006, -8.437, -7.951], [-8.0, -1.428, -8.036], [-4.013, -7.063, -8.018], [-4.032, -1.504, -7.971], [-8.004, -7.076, -7.951], [-10.018, -9.918, -6.011], [-6.011, -9.918, -6.011], [-6.011, -4.25, -6.011], [-2.004, -4.25, -6.011], [-8.014, -5.667, -6.011], [-4.007, -5.667, -6.011], [-4.007, 0.0, -6.011], [0.0, 0.0, -6.011], [-8.014, -7.084, -4.007], [-4.007, -7.084, -4.007], [-4.007, -1.417, -4.007], [-8.014, -1.417, -4.007], [-6.011, -2.834, -4.007], [-2.004, -2.834, -4.007], [-6.011, -8.501, -4.007], [-10.018, -8.501, -4.007], [-6.011, -4.25, -2.004], [-2.004, -4.25, -2.004], [-6.011, -9.918, -2.004], [-10.018, -9.918, -2.004], [-4.007, 0.0, -2.004], [0.0, 0.0, -2.004], [-4.007, -5.667, -2.004], [-8.014, -5.667, -2.004], [-4.007, -1.417, 0.0], [-8.014, -1.417, 0.0], [-4.007, -7.084, 0.0], [-8.014, -7.084, 0.0], [-6.011, -8.501, 0.0], [-10.018, -8.501, 0.0], [-2.004, -2.834, 0.0], [-6.011, -2.834, 0.0], [-6.011, -9.918, 2.004], [-10.018, -9.918, 2.004], [-2.004, -4.25, 2.004], [-6.011, -4.25, 2.004], [-4.007, -5.667, 2.004], [-8.014, -5.667, 2.004], [0.0, 0.0, 2.004], [-4.007, 0.0, 2.004], [-4.007, -7.084, 4.007], [-8.014, -7.084, 4.007], [-8.014, -1.417, 4.007], [-4.007, -1.417, 4.007], [-2.004, -2.834, 4.007], [-6.011, -2.834, 4.007], [-10.018, -8.501, 4.007], [-6.011, -8.501, 4.007], [-2.004, -4.25, 6.011], [-6.011, -4.25, 6.011], [-10.018, -9.918, 6.011], [-6.011, -9.918, 6.011], [0.0, 0.0, 6.011], [-4.007, 0.0, 6.011], [-8.014, -5.667, 6.011], [-4.007, -5.667, 6.011], [-7.999, -7.033, 7.998], [-4.012, -7.026, 8.003], [-6.002, -8.4, 7.899], [-10.015, -8.399, 7.921], [-8.017, -1.474, 8.076], [-4.007, -1.465, 8.093], [-2.007, -2.896, 8.074], [-6.011, -2.89, 8.066], [-8.012, 0.125, 9.95], [-3.995, 0.174, 9.945], [-10.024, -9.812, 9.835], [-5.991, -9.823, 9.804], [-8.023, -5.76, 10.068], [-4.018, -5.751, 10.073], [-2.003, -4.329, 10.163], [-6.02, -4.263, 10.248], [-8.004, -7.329, 12.09], [-4.071, -7.331, 12.125], [-5.886, -2.111, 12.282], [-3.969, -0.139, 12.41], [-8.001, -0.269, 12.393], [-5.986, -9.458, 12.614], [-10.029, -9.454, 12.689], [-10.082, -5.472, 12.799], [-3.985, -3.676, 13.568], [-6.11, -5.618, 13.439], [-8.177, -3.418, 13.863], [-6.074, -8.298, 15.54], [-10.071, -10.651, 15.649], [-1.794, -1.38, 15.528], [-10.017, -6.469, 15.694], [-6.385, -3.964, 16.048], [-3.346, -3.793, 16.4], [-7.466, -1.468, 17.435], [-7.393, -10.664, 17.242], [-3.521, -8.509, 17.398], [-7.5, -6.321, 17.522], [-4.682, -1.712, 18.906], [-4.876, -10.687, 19.071], [-8.852, -8.551, 19.064], [-4.726, -6.091, 18.959], [-8.973, -3.912, 18.928], [-10.138, -6.194, 20.756], [-6.165, -3.9, 20.734], [-2.085, -1.661, 20.767], [-10.226, -10.742, 20.72], [-6.135, -8.415, 20.695], [-3.473, -3.935, 22.376], [-7.431, -1.668, 22.383], [-7.514, -10.747, 22.365], [-3.517, -8.417, 22.35], [-7.472, -6.171, 22.374], [-8.905, -8.449, 23.929], [-4.815, -6.193, 24.015], [-8.811, -3.88, 23.967], [-4.817, -1.738, 24.023], [-4.756, -10.709, 23.923]]}}], "notes_on_the_results": {"notes": ["in cells 1, 2 and 3 the two interfaces together are rich in the semiconductor's anions, as the search could choose among a face's endings and add atoms; a real contact with fewer to draw on could have another barrier", "at electron barriers under 0.22 eV the Fermi level is inside r²SCAN's own conduction band, whose electrons may hold the barrier up", "in 2 of its 3 cells the two crystals have mixed, so the interface isn't abrupt: the barrier there is that of the mixed layer found, and not of the contact's own crystal and face, and the interface energy includes the heat of that reaction, as far as this thin cell and short search let it go", "the search could add or remove atoms at the chemical potentials given, as if from a reservoir, and the interface energy includes what that gained; had the two crystals been their only source, with pure elements left over, the same cells would give −0.02 J/m², or less if those elements reacted in turn", "the calculated gap is 0.2 to 0.4 eV narrower than the measured one"]}, "run_times": ["structure search with the learned potential PET-MAD, 3 runs (138 to 183 atoms): 483 to 880 s each on 16 vCPUs (AMD EPYC).", "r²SCAN relaxation in our DFT code, 2 runs (138 to 143 atoms): 279 to 648 s each on 16 vCPUs (AMD EPYC, Intel Xeon).", "r²SCAN single point in our DFT code (138 atoms): 209 s on 60 vCPUs (AMD EPYC).", "r²SCAN relaxation in our DFT code (183 atoms): 166 s on 60 vCPUs (AMD EPYC).", "r²SCAN single point in our DFT code, 2 runs (143 to 183 atoms): 80 to 194 s each on 60 vCPUs (AMD EPYC, Intel Xeon)."]}